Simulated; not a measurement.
{"formula": "LiTaF6", "space_group": "R-3", "property": "point defect", "of": {"defect": "Hf on Ta's site"}, "method": {"name": "r²SCAN supercell at one k-point, searched from several starting structures in PBEsol, relaxed in VASP, given its energies by single points in our DFT code, corrected for its size, and set against HSE06's band edges", "program": "VASP 6.6.1 for the supercells' structures, with our DFT code for their energies, our DFT code for the band edges and the permittivity, and pydefect 0.10.1 for the correction", "known_error": "Twenty-four acceptors' levels were 0.26 eV from measured ones on average, and mostly too deep, and localised holes were up to 0.8 eV too deep; formation energies were 0.5 eV off for Schottky and Frenkel pairs, nearly all in halides, and a like calculation of neutral oxygen vacancies was 0.8 eV off. All those tests but the oxygen vacancies' had VASP's energies for the supercells, and not our DFT code's. The cells weren't relaxed again in our DFT code, which would usually change the energies only slightly. A capture's relaxation and emission peak are more sensitive to that."}, "notes": ["Charges from +3 to −1 were calculated, in a supercell of 64 atoms whose images lie 10.4 Å apart. There, at one mean-value k-point, away from Γ, VASP relaxed 18 defect structures with PBEsol, and then, with r²SCAN, the best at each charge that the defect held. A relaxation stops, often at its first step in the second functional, once it is predicted to gain under 4 meV more in the first or 8 meV in the second, and that gain is counted. One that runs out of steps may have up to 50 meV left. The size correction (after Kumagai and Oba) uses a static permittivity of 6.0 to 6.3 by axis.", "Where Hf has a partly filled d or f shell, its levels are less sure, since r²SCAN misplaces such a shell.", "Spin–orbit coupling is left out, though it is strong in the 5d shell of Hf, so any level or spin that involves that shell is less sure.", "The remaining notes are on the crystal's structure and ground state.", "The gap of a halide in r²SCAN is typically 25 to 35% too narrow, by our tests.", "With spin–orbit coupling a gap in r²SCAN is usually too narrow, so it needn't be nearer the real one than the gap without."], "caution": "Some of these results are doubtful; see the notes after them.", "values": {"host_band_gap_eV": 8.61, "stable_charges": [0, -1], "further_charges_may_be_stable": true, "transition_levels": [{"charges": "0/-1", "above_valence_band_eV": 3.98, "below_conduction_band_eV": 4.64, "kind": "hole localised at the defect"}], "formation_energy_with_fermi_level_at_valence_band_top_eV": {"0": 0.8, "-1": 4.77}, "formation_energy_with_fermi_level_in_mid_gap_eV": 0.47, "growth_for_these_energies": {"favours_the_defect": "most", "chemical_potentials_from_elements_at_0_K_eV": {"Hf": -15.99, "Ta": -15.96}, "in_equilibrium_with": ["F₂ gas at 1000 K and 1 bar", "solid HfF₄ from the Materials Project", "solid Li₂HfF₆"]}, "unpaired_electrons": {"0": 1, "-1": 0}, "capture_of_a_carrier": {"charge_before": 0, "captures": "electron", "zero_phonon_line_eV": 4.64, "relaxation_energy_eV": 2.23, "mean_phonon_energy_meV": 37, "huang_rhys_factor": 60.3, "classical_barrier_to_nonradiative_capture_eV": 0.65, "emission_peak_if_radiative_eV": 2.4, "emission_width_at_300_K_eV": 0.86}}, "structure": {"cell": {"a": 5.205, "c": 13.618}, "sites": [["Li", "3a", 0, 0, 0], ["Ta", "3b", 0, 0, 0.5], ["F", "18f", 0.0088, 0.4023, 0.2475]], "relaxed_in": "r²SCAN", "starting_structure": "a calculated one from the Materials Project"}, "ground_state": {"method": "r²SCAN", "program": "our DFT code", "energy_above_hull_meV_per_atom": 0, "magnetic_order": "none"}, "notes_on_the_results": {"notes": ["Aligned by the mean electrostatic potential, HSE06's valence-band top lies 1.07 eV below r²SCAN's, and its conduction-band bottom 0.47 eV above r²SCAN's, whose gap is 7.08 eV with the supercell's settings. These values leave out spin–orbit coupling, which narrows the ground state's gap by 0.15 eV. Unless it is said below, a deep level stays put while those edges move, so its depth changes by that edge's shift.", "The formation energies and levels are from single points in our DFT code with r²SCAN, at the same k-point, on the structures that VASP relaxed: the perfect cell's and the defect's at charges of +3, +1, 0 and −1, and also as the trapped hole distorts it. The elements' energies are our DFT code's too, as the chemical potentials are. The structures, the spins, the orbitals that decide which states count and the relaxation that follows a capture are VASP's. So are r²SCAN's own gap and band edges above, and the energy by which the perfect crystal traps a carrier, which therefore compares only roughly with the energies here. Any other structure's energy is VASP's, plus the two codes' difference at the nearest of those charges.", "At the level (0/−1) the hole is localised on a single F (one with 1 Hf and 1 Li neighbours). Its energy is taken from the orbital that it empties, in the distorted cell with that orbital filled, since r²SCAN would spread it out, and moves with the valence-band top from r²SCAN to HSE06. It isn't known whether the defect can turn positive, since no starting structure put a second hole into the first one's distortion.", "At a charge of −1, it has 6 F at 1.99 Å, where Ta had 6 F at 1.91 Å. At a charge of 0 the defect has the localised hole. 95% of its orbital is on one F. The F's bond to Li, of 1.85 Å, lengthens by 0.32 Å, and its bond to Hf, of 1.99 Å, lengthens by 0.41 Å. The F moves 0.20 Å relative to those neighbours.", "At a charge of 0 the defect can capture an electron from the conduction-band bottom, which frees 4.64 eV. The atoms then move, by 5.8 amu^½ Å in mass-weighted distance, and give 2.23 eV to phonons, so the emission peaks at 2.40 eV. Of that relaxation, 0.61 eV is the correction for the cell's size, mostly for the ions' polarisation beyond it. The motion and its forces are only those within the cell. By the forces that set off that motion, the phonons' mean energy is 37 meV, and so the Huang–Rhys factor is 60. That makes the band 0.68 eV wide at half its height in the cold, and 0.86 eV at 300 K. The two states' parabolas cross 0.65 eV up, which is the classical barrier to capture without light. Any error in HSE06's gap passes into these energies. Stiff modes rule the phonons' mean energy, so the Huang–Rhys factor is a lower bound. This isn't the light of a transition within Hf's own d or f shells, which wasn't calculated. The electron is taken from its band's edge, though by this method it first traps itself in this crystal, by 1.37 eV, which would lower the zero-phonon line by as much. In our tests in GaN, this method's emission peaks were 0.15 to 0.9 eV too low.", "These further numbers aren't settled. A state at a charge of +1 isn't counted, since this method can't put a further, loosely held hole on the same footing as the trapped first one. If it is counted, then by r²SCAN's own states, at +3, +2, +1, 0 and −1, without the trapped one, (+1/0) lies 0.90 eV above the valence-band top.", "By this method a hole also traps itself in the perfect crystal, by 2.19 eV, so no more than the rest of its depth binds it to the defect.", "F₂ is taken as no richer than at 1000 K and 1 bar, and all else is at 0 K. With the Fermi level less than 3.84 eV below the conduction-band bottom its energy is below zero, so it would form until it had pushed the Fermi level back.", "Only the nearest neighbours are listed, so longer bonds may be left out. HSE06 often makes so wide a gap too narrow, by a few tenths of an eV or, in the widest, by over 2 eV, so levels may lie further from one edge or both than is given, and one just inside the true gap may be missed. The edges' error also passes into the formation energies of charged states, and of those with a shallow or localised carrier."]}, "run_times": {"this_property": ["Our DFT code, r²SCAN single point (8 atoms, 98 k-points): 5 s on 4 vCPUs (AMD EPYC).", "Our DFT code, HSE06 single point with band energies (8 atoms, 4×4×4 k-mesh, bands at 1 k-point): 12 s on 16 vCPUs (AMD EPYC).", "Our DFT code, r²SCAN single point with band energies (8 atoms, 6×6×6 k-mesh, bands at 4 k-points): 6 s on 4 vCPUs (AMD EPYC).", "Our DFT code, r²SCAN DFPT Γ-point phonons, permittivity and Born charges with their ground state (8 atoms, 98 k-points, further k-points of its own for the field's response): 13 s on 16 vCPUs (AMD EPYC).", "pydefect, finite-size charge corrections, 29 runs: 2 to 3 s each on 4 vCPUs (AMD EPYC), summing to 74 s.", "Our DFT code, r²SCAN single point, 6 runs (64 atoms, 1 k-point): from 17 s to 85 s (spin-polarised) on 4 vCPUs (Intel Xeon), summing to 4.4 min.", "Our DFT code, r²SCAN single point with band energies (8 atoms, 6×6×6 k-mesh, bands at 18 k-points): 11 s on 4 vCPUs (Intel Xeon).", "Its runs, timed or not, include those on the perfect crystal, and any on an element, but not those behind its hull of competing phases."]}}